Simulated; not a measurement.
{"formula": "Rb2Co3S4", "space_group": "Ibam", "property": "dielectric response", "method": {"name": "r²SCAN finite displacements for the vibrations and the Born charges, by forces and Berry phases, and HSE06 perturbation theory for the electronic permittivity, at 0 K, in its magnetic order and averaged over that order's domains", "program": "dft", "known_error": "In our tests of this method on magnetic insulators in which HSE06 gave a value, most of them with a U, the electronic permittivity was typically 5% from the measured one (12 crystals, whose mean errors reached 10%), and the static one typically 7% (15, many measured at room temperature, whose mean errors reached 21%)."}, "notes": ["Perturbation theory here doesn't take r²SCAN with spin, so the electronic permittivity is HSE06's, on the same structure.", "The indices and the reflectance, at normal incidence, hold well below the gap and above the vibrations, and the polarisability is by Clausius and Mossotti's relation. A single permittivity is a mean over directions, and the single index and the reflectance follow from the mean electronic permittivity. The principal indices are listed lowest first, and the birefringence is their spread.", "Tensors have x along a and y in the plane of a and b, and a Born tensor is that of the atom at its site's listed position, with a row for each direction of the field. An element's sites are numbered in the structure's order.", "The listed frequencies are harmonic, at Γ and transverse, with each degenerate set given once. Stability away from Γ wasn't calculated.", "The remaining notes are on the crystal's structure and ground state.", "r²SCAN's large moments can open a gap in a chalcogenide or pnictide of Fe, Co or Ni that is really a metal, as FeSe is, though a real gap may also be over twice as wide.", "r²SCAN can choose the wrong magnetic order, or give one to a crystal that really has none."], "caution": "Some of these results are doubtful; see the notes after them.", "values": {"static_permittivity": 8.56, "electronic_permittivity": 4.88, "ionic_permittivity": 3.68, "refractive_index": 2.21, "principal_refractive_indices": [1.972, 2.312, 2.324], "birefringence": 0.352, "reflectance_below_the_gap": 0.142, "electronic_polarisability_Å3_per_formula_unit": 27.6, "static_permittivity_tensor": [[9.37, 0, 0], [0, 8.89, 0], [0, 0, 7.43]], "electronic_permittivity_tensor": [[5.4, 0, 0], [0, 5.35, 0], [0, 0, 3.89]], "born_charges_e": [{"site": "Rb", "mean": 1.35, "tensor": [[1.14, 0.14, 0], [0, 1.13, 0], [0, 0, 1.77]]}, {"site": "Co1", "mean": 1.45, "tensor": [[1.25, 0, 0], [0, 2.71, 0], [0, 0, 0.39]]}, {"site": "Co2", "mean": 1.61, "tensor": [[2.51, 0, 0.52], [0, 1.7, 0], [0.06, 0, 0.61]]}, {"site": "S", "mean": -1.84, "tensor": [[-2.14, -0.29, 0.12], [-0.43, -2.09, -0.23], [0.16, -0.21, -1.29]]}], "infrared_active_frequencies_cm-1": [63, 69, 73, 75, 79, 92, 98, 119, 141, 147, 218, 238, 239, 297, 299, 308, 310, 311, 315], "permittivity_that_each_adds": [0.1, 0.05, 0.36, 0.35, 0.01, 0.04, 1.02, 0.0, 0.0, 0.0, 0.15, 0.31, 0.0, 0.49, 0.0, 0.51, 0.09, 0.14, 0.06], "other_optical_frequencies_cm-1": [63, 65, 66, 67, 72, 83, 84, 96, 105, 106, 112, 114, 120, 129, 136, 152, 168, 209, 223, 228, 228, 231, 278, 284, 285, 289, 304, 307, 318, 320, 322, 339], "highest_polar_longitudinal_frequency_cm-1": 356}, "structure": {"cell": {"a": 5.568, "b": 11.051, "c": 13.331}, "sites": [["Rb", "8j", 0.2339, 0.3786, 0], ["Co", "4a", 0, 0, 0.25], ["Co", "8g", 0, 0.2656, 0.25], ["S", "16k", 0.2242, 0.1314, 0.1557]], "relaxed_in": "r²SCAN", "starting_structure": "a calculated one from the Materials Project"}, "ground_state": {"method": "r²SCAN", "program": "dft", "energy_above_hull_meV_per_atom": 0, "magnetic_order": "antiferromagnetic"}, "notes_on_the_results": {"notes": ["Of the 3.68 that the ions add to the mean permittivity, 1.02 comes from the vibration at 98 cm⁻¹ (kinetic energy 64% Rb, 19% Co and 17% S), 0.51 from that at 308 cm⁻¹ (71% S and 29% Co) and 0.49 from that at 297 cm⁻¹ (67% S and 33% Co). The lowest vibration that adds 0.1 or more is at 73 cm⁻¹ (62% Rb, 25% Co and 13% S), and adds 0.36. The polar vibrations' mean frequency, weighted by what each adds and taken over inverse squares, is 114 cm⁻¹. That leaves out those under 69 cm⁻¹, which together add only 0.10.", "The lowest optical vibration's kinetic energy is 64% Rb, 24% Co and 12% S, and the highest one's 70% S and 30% Co.", "Where the gap without exact exchange is narrow or closed, as it is here, HSE06's electronic permittivity can be far off.", "Whether it has a gap depends on its magnetic state, since it is a metal in at least one other that was tried.", "The structure's symmetry forbids piezoelectricity.", "For comparison, the crystal was relaxed again and calculated wholly in PBEsol, with a U of 3.32 eV on Co. Its volume there is 1.2% smaller. Its gap on the k-mesh is then 1.36 eV. That gives a mean electronic permittivity of 6.63 and a static one of 10.6, with the lowest vibration at 61 cm⁻¹. That relaxation, and any run in PBEsol with phonons or Berry phases, count in this record's times, but not in its values.", "The remaining notes are on the crystal's structure and ground state.", "A non-collinear magnetic order, of which none was calculated, is likely to be lower.", "In its magnetic order, a distortion strains the crystal by up to 0.4% and shifts atoms by up to 0.03 Å, which is averaged out in the structure that is given."]}, "run_times": {"this_property": ["r²SCAN finite-difference Γ-point phonons with their ground state (36 atoms, 32 k-points, spin-polarised): 21 min on 16 vCPUs (AMD EPYC).", "r²SCAN single point with Berry-phase polarisation, 31 runs (36 atoms, 4×4×4 k-mesh, spin-polarised): 41 s to 7.8 min each on 16 vCPUs, summing to 75 min.", "HSE06 single point (36 atoms, 12 k-points, spin-polarised): 3.7 min on 16 vCPUs (Intel Xeon).", "HSE06 DFPT permittivity and Born charges with their ground state (36 atoms, 12 k-points, further k-points of its own for the field's response, spin-polarised): 16 min on 32 vCPUs (AMD EPYC).", "PBEsol+U single point, 2 runs (36 atoms, 12 k-points, spin-polarised): 28 to 29 s each on 4 vCPUs (AMD EPYC).", "PBEsol+U single point (36 atoms, 45 k-points, spin-polarised): 29 s on 16 vCPUs (AMD EPYC).", "PBEsol+U search for the lowest filling of the orbitals (36 atoms, 9 k-points, spin-polarised, light settings): 78 s on 16 vCPUs (AMD EPYC).", "PBEsol+U relaxation (36 atoms, 12 k-points, spin-polarised, 5 steps): 23 s on 16 vCPUs (AMD EPYC).", "PBEsol+U single point with band energies, 2 runs (36 atoms, 45 k-points, spin-polarised): 70 s (bands at 60 k-points) and 70 s (bands at 47 k-points) on 16 vCPUs (AMD EPYC).", "PBEsol+U DFPT Γ-point phonons, permittivity and Born charges with their ground state (36 atoms, 32 k-points, further k-points of its own for the field's response, spin-polarised): 12 min on 16 vCPUs (AMD EPYC).", "Together these used 40 vCPU-hours."]}}